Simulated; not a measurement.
{"formula": "C6H3B3F9K3", "space_group": "P-1", "property": "surface energy and band edges", "of": {"face": "(0 1 0)", "termination": "F, with KHF at 0.45 Å beneath it as cut"}, "method": {"name": "r²SCAN+rVV10 on a slab, with HSE06 for the band edges that are marked so", "program": "dft", "known_error": "In our tests on ten faces, ionisation energies were on average 0.4 eV off in HSE06 and 0.8 in r²SCAN, and up to 1.1 and 1.7 too low (MgO), and seven faces' affinities 0.3 and 0.4 eV off on average, and up to 0.9 and 1.2; the surface energy is untested."}, "notes": ["The cut breaks 15.6 K–F (2.57 to 2.97 Å) bonds per nm², for the two new faces together.", "The slab is bare and stoichiometric. A learned potential (PET-OMat) chose its cut and starting positions, from which r²SCAN+rVV10 relaxed it, with its middle held. A reconstruction may have been missed.", "The remaining notes are on the crystal's structure and ground state.", "The gap in r²SCAN+rVV10 is typically 20 to 30% too narrow, by our tests."], "caution": "The crystal's structure or ground state is in some doubt; see the notes after the results.", "structure": {"cell": {"a": 7.207, "b": 8.777, "c": 11.027, "alpha": 68.32, "beta": 75.05, "gamma": 70.95}, "sites": [["K", "2i", 0.0401, 0.2696, 0.227], ["K", "2i", 0.2623, 0.11, 0.5965], ["K", "2i", 0.285, 0.7943, 0.0437], ["B", "2i", 0.1747, 0.2174, 0.923], ["B", "2i", 0.2022, 0.7995, 0.4394], ["B", "2i", 0.4939, 0.2915, 0.2358], ["C", "2i", 0.344, 0.3028, 0.8257], ["C", "2i", 0.3561, 0.4581, 0.8266], ["C", "2i", 0.3609, 0.6985, 0.3463], ["C", "2i", 0.3594, 0.5411, 0.3429], ["C", "2i", 0.4911, 0.2258, 0.7406], ["C", "2i", 0.5023, 0.5389, 0.7445], ["H", "2i", 0.252, 0.5144, 0.8988], ["H", "2i", 0.2442, 0.4812, 0.4091], ["H", "2i", 0.4967, 0.0982, 0.745], ["F", "2i", 0.0005, 0.3412, 0.9554], ["F", "2i", 0.0643, 0.7073, 0.5281], ["F", "2i", 0.0846, 0.9535, 0.3606], ["F", "2i", 0.1144, 0.1203, 0.8676], ["F", "2i", 0.2352, 0.1042, 0.0458], ["F", "2i", 0.2939, 0.8472, 0.5141], ["F", "2i", 0.309, 0.8113, 0.7906], ["F", "2i", 0.3891, 0.186, 0.3438], ["F", "2i", 0.4027, 0.329, 0.1235]], "relaxed_in": "r²SCAN+rVV10", "starting_structure": "a measured one from the Crystallography Open Database", "slab": {"atoms": 144, "thickness_A": 23.6, "surface_cell": {"a": 7.21, "b": 11.03, "gamma": 105.0}}}, "values": {"surface_energy_J_per_m2": 0.25, "ionisation_energy_eV": 6.46, "electron_affinity_eV": 1.5, "ionisation_energy_hse06_eV": 6.88, "electron_affinity_hse06_eV": 1.11, "gap_at_face_eV": 4.96, "tensile_surface_stress_averaged_over_directions_N_per_m": 0.3, "outer_atoms_move_out_from_slab_middle_A": {"F": -0.14}}, "ground_state": {"method": "r²SCAN+rVV10", "program": "dft", "energy_above_hull_meV_per_atom": 89, "magnetic_order": "none"}, "notes_on_the_results": {"notes": ["The remaining notes are on the crystal's structure and ground state.", "Its volume ends 6% smaller than in the measured structure from which it began."]}, "run_times": {"this_property": ["The learned potential PET-OMat, first guess at the structure, which DFT may not use (48 atoms): 24 s on 4 vCPUs (AMD EPYC).", "The learned potential PET-OMat, screening and relaxations of candidate slabs, 4 runs: from 2.9 min (at most 128 atoms, 1 face) to 21 min (at most 200 atoms, 5 faces) on 16 vCPUs (AMD EPYC), summing to 45 min.", "r²SCAN+rVV10 relaxation in a fixed cell, 6 runs (6 k-points, cell with vacuum): from 34 s (96 atoms, 7 steps) to 2.6 min (144 atoms, 6 steps) on 16 vCPUs, summing to 9.2 min.", "r²SCAN+rVV10 single point, 12 runs: from 10 s (48 atoms, 3×3×3 k-mesh) to 2.0 min (144 atoms, 6 k-points, cell with vacuum) on 16 vCPUs, summing to 8.4 min.", "r²SCAN+rVV10 single point with band energies, 5 runs: from 8 s (48 atoms, 12 k-points, bands at 1 k-point) to 2.0 min (144 atoms, 9 k-points, bands at 20 k-points, cell with vacuum) on 16 vCPUs, summing to 5.5 min.", "HSE06 single point with band energies (48 atoms, 12 k-points, bands at 4 k-points): 33 s on 32 vCPUs (Intel Xeon).", "HSE06 single point, 3 runs (96 atoms, 4 k-points, cell with vacuum): 61 s to 3.1 min each on 16 vCPUs, summing to 5.6 min.", "Together these used 20 vCPU-hours.", "These runs were for 3 cuts of its faces together."]}}